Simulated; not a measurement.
{"formula": "CsBrF", "space_group": "I4/mmm", "property": "dielectric response", "method": {"name": "r²SCAN perturbation theory for the field, and r²SCAN+rVV10 finite displacements for the vibrations, at 0 K", "program": "dft", "known_error": "In our tests against measurements, in r²SCAN, electronic permittivities of main-group and closed-shell compounds were typically 4% too high (65 crystals), and static ones under 20 were 4% off (85, mostly measured at room temperature)."}, "notes": ["The indices and the reflectance, at normal incidence, hold well below the gap and above the vibrations, and the polarisability is by Clausius and Mossotti's relation. A single permittivity is a mean over directions, and the single index and the reflectance follow from the mean electronic permittivity. The principal indices are listed lowest first, and the birefringence is their spread.", "Tensors have x along a and y in the plane of a and b, and a Born tensor is that of the atom at its site's listed position, with a row for each direction of the field.", "The listed frequencies are harmonic, at Γ and transverse, with each degenerate set given once. Stability away from Γ wasn't calculated.", "The remaining notes are on the crystal's structure and ground state.", "The gap of a halide in r²SCAN+rVV10 is typically 25 to 35% too narrow, by our tests."], "values": {"static_permittivity": 8.81, "electronic_permittivity": 2.83, "ionic_permittivity": 5.98, "refractive_index": 1.68, "principal_refractive_indices": [1.535, 1.535, 1.947], "birefringence": 0.411, "reflectance_below_the_gap": 0.065, "electronic_polarisability_Å3_per_formula_unit": 8.09, "static_permittivity_tensor": [[4.97, 0, 0], [0, 4.97, 0], [0, 0, 16.5]], "electronic_permittivity_tensor": [[2.36, 0, 0], [0, 2.36, 0], [0, 0, 3.79]], "born_charges_e": [{"site": "Cs", "mean": 1.43, "tensor": [[1.38, 0, 0], [0, 1.38, 0], [0, 0, 1.53]]}, {"site": "Br", "mean": 0.23, "tensor": [[-0.27, 0, 0], [0, -0.27, 0], [0, 0, 1.22]]}, {"site": "F", "mean": -1.65, "tensor": [[-1.1, 0, 0], [0, -1.1, 0], [0, 0, -2.75]]}], "infrared_active_frequencies_cm-1": [67, 85, 139, 144], "permittivity_that_each_adds": [0.42, 0.14, 4.09, 1.32], "other_optical_frequencies_cm-1": [31, 78, 101, 161, 235, 279], "highest_polar_longitudinal_frequency_cm-1": 287}, "structure": {"cell": {"a": 4.238, "c": 19.89}, "sites": [["Cs", "4e", 0, 0, 0.1697], ["Br", "4e", 0, 0, 0.44], ["F", "4e", 0, 0, 0.3158]], "relaxed_in": "r²SCAN+rVV10", "starting_structure": "a calculated one from the Materials Project"}, "ground_state": {"method": "r²SCAN+rVV10", "program": "dft", "energy_above_hull_meV_per_atom": 0, "magnetic_order": "none"}, "notes_on_the_results": {"notes": ["Of the 5.98 that the ions add to the mean permittivity, 4.09 comes from the vibration at 139 cm⁻¹ (kinetic energy 91% F) and 1.32 from that at 144 cm⁻¹ (91% F). The lowest vibration that adds 0.1 or more is at 67 cm⁻¹ (65% Br and 35% Cs), and adds 0.42. The polar vibrations' mean frequency, weighted by what each adds and taken over inverse squares, is 124 cm⁻¹.", "The lowest optical vibration's kinetic energy is 73% Cs, 14% Br and 13% F, and the highest one's 75% Br and 25% F.", "The structure's symmetry forbids piezoelectricity."]}, "run_times": {"this_property": ["r²SCAN+rVV10 finite-difference Γ-point phonons with their ground state (6 atoms, 100 k-points): 17 s on 16 vCPUs (AMD EPYC).", "r²SCAN DFPT permittivity and Born charges with their ground state (6 atoms, 100 k-points, further k-points of its own for the field's response): 11 s on 4 vCPUs (AMD EPYC).", "Together these used 5.3 vCPU-minutes."]}}